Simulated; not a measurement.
{"material": "amorphous Sr₀.₈In₀.₂O₁.₁ on 4H-SiC", "family": "amorphous insulators on GaN and silicon carbide", "design": {"channel": "4H-SiC", "host": "Sr", "guest": "In", "share": 0.2, "nitrogen": 0}, "what": "one cell of amorphous Sr₀.₈In₀.₂O₁.₁", "formula": "In10Sr40O55", "method": "Quenched from the melt with the learned potential PET-MAD, which also gave the vibrations, and relaxed with its cell in r²SCAN (our DFT code). The gap with vibrations is from one snapshot, so its difference from the gap at rest is noisy. A gap is at Γ. It passes over one filled level for every 20 anions, and up to as many empty ones that are spread over fewer than ten atoms. Our DFT code is version 0.2.0, and VASP is version 6.6.1, in our patched build r10. PET-MAD gives forces in two ways, as the gradient of its energy and by a quicker direct prediction, which needn't agree with it. This cell was quenched with the gradient, and the glasses in the method's own check against measurements with the direct forces. The optical permittivity is from r²SCAN in VASP.", "check_against_measurements": {"summary": "Barriers for holes were compared with 18 photoemission values from three groups, mostly of simple oxides on GaN. A change of insulator within one group's values was 0.63 eV off, against 1.03 eV for predicting no change, but among the metal oxides alone it was hardly better than predicting no change. Barriers for electrons failed the same check (1.6 eV off, no better than no change), and oxynitrides, the interface's own dipole and the other properties are unchecked.", "properties": {"barrier for holes": {"bar": "missed, with an error in a change of 0.63 eV, where 0.5 was allowed and predicting no change gives 1.03", "least_change_taken_as_resolved": "0.65 eV"}}, "failed": {"barrier for electrons": "an error in a change of 1.63 eV, against a bar of 0.50 and 1.60 for predicting no change"}}, "known_limit": "Against 12 measured cases on GaN and SiC, ten of this method's conduction edges were within about 0.8 eV, as often high as low. MgO's was about 3 eV too low, and that of an oxide of Al and Ti 1.5 eV too high. So a change in the barrier for electrons between insulators was no better than predicting none.", "caveats": ["By our own rule, a cell is partly crystallised if its cations' strongest Bragg peak is over half a perfect crystal's. Glassy ones have 0.15 to 0.4 of it, and some lie between.", "The hybrid's gaps of these glasses can miss those of real films by about 2 eV either way. Silica's is 9.9 eV against a measured 8.9 (Afanas'ev and Stesmans, 2000), and MgO's barriers on GaN are 2.3 eV for holes and 0.1 for electrons, against a measured 1.2 and 2.8 (Supardan and colleagues, 2019)."], "quench_ps": 13.8, "partly_crystallised": false, "density_g_cm3": 4.491, "optical_permittivity_zz": 3.366, "gap_ev": {"r2scan": 2.095, "hse06": 3.048, "dielectric_dependent_pbe0": 4.172, "dielectric_dependent_pbe0_with_vibrations": 4.052}, "cations": {"In": {"anions_around": 4.4, "median_bond_angstrom": 2.093}, "Sr": {"anions_around": 5.15, "median_bond_angstrom": 2.505}}, "largest_force_left_ev_angstrom": 0.039, "structure_from_learned_potential": {"lattice_angstrom": [[12.768, 0.0, 0.0], [0.0, 12.768, 0.0], [0.0, 0.0, 12.768]], "sites_fractional": [["O", 0.7287, 0.967, 0.7357], ["In", 0.9929, 0.7317, 0.3433], ["Sr", 0.3963, 0.7159, 0.7998], ["Sr", 0.4979, 0.625, 0.2647], ["In", 0.2391, 0.3453, 0.5198], ["Sr", 0.0482, 0.5166, 0.583], ["O", 0.3106, 0.5533, 0.8569], ["O", 0.4599, 0.4415, 0.2879], ["O", 0.8518, 0.5685, 0.2143], ["O", 0.651, 0.1729, 0.0024], ["O", 0.749, 0.7311, 0.5869], ["O", 0.2833, 0.2673, 0.6573], ["Sr", 0.4012, 0.5869, 0.504], ["Sr", 0.0979, 0.8033, 0.8233], ["O", 0.3059, 0.2459, 0.4125], ["Sr", 0.6502, 0.7938, 0.7344], ["In", 0.9392, 0.3245, 0.8925], ["Sr", 0.6283, 0.3246, 0.8934], ["In", 0.4221, 0.4817, 0.9702], ["Sr", 0.5701, 0.387, 0.4317], ["O", 0.5941, 0.193, 0.4554], ["O", 0.998, 0.4063, 0.7396], ["O", 0.7363, 0.0651, 0.3077], ["O", 0.1134, 0.674, 0.9613], ["O", 0.9462, 0.1794, 0.7979], ["In", 0.5137, 0.1161, 0.0689], ["Sr", 0.3658, 0.4289, 0.7205], ["O", 0.0763, 0.7463, 0.2028], ["O", 0.493, 0.4342, 0.5889], ["Sr", 0.045, 0.1144, 0.9496], ["O", 0.9462, 0.989, 0.1745], ["O", 0.9377, 0.2354, 0.0486], ["Sr", 0.2687, 0.9906, 0.0751], ["Sr", 0.1199, 0.3501, 0.0689], ["O", 0.2991, 0.4217, 0.0659], ["Sr", 0.3083, 0.2471, 0.9401], ["O", 0.5132, 0.0819, 0.7049], ["Sr", 0.8521, 0.5452, 0.7715], ["Sr", 0.8893, 0.3603, 0.1912], ["O", 0.5873, 0.986, 0.1289], ["O", 0.5817, 0.4446, 0.0289], ["Sr", 0.4185, 0.8515, 0.5309], ["O", 0.0115, 0.9077, 0.686], ["Sr", 0.5517, 0.0472, 0.3165], ["Sr", 0.0736, 0.1251, 0.207], ["O", 0.8383, 0.7967, 0.3307], ["O", 0.6327, 0.7167, 0.1619], ["O", 0.0843, 0.1037, 0.417], ["O", 0.4852, 0.7028, 0.6347], ["Sr", 0.1017, 0.253, 0.7119], ["Sr", 0.9113, 0.9933, 0.3661], ["O", 0.4016, 0.0753, 0.9587], ["O", 0.0894, 0.3231, 0.2579], ["O", 0.0594, 0.8489, 0.433], ["Sr", 0.9835, 0.6144, 0.0777], ["Sr", 0.7756, 0.0713, 0.1264], ["Sr", 0.931, 0.758, 0.5923], ["Sr", 0.6686, 0.7735, 0.4313], ["Sr", 0.3767, 0.9863, 0.7891], ["Sr", 0.8884, 0.0389, 0.694], ["O", 0.735, 0.352, 0.3189], ["O", 0.0722, 0.3292, 0.5307], ["Sr", 0.4308, 0.1814, 0.5733], ["O", 0.9061, 0.203, 0.3108], ["O", 0.4448, 0.3531, 0.8696], ["O", 0.1909, 0.1679, 0.0717], ["O", 0.2669, 0.8475, 0.7248], ["Sr", 0.8004, 0.5325, 0.4074], ["O", 0.3778, 0.7319, 0.3853], ["O", 0.9687, 0.6175, 0.4493], ["In", 0.0294, 0.2583, 0.3968], ["Sr", 0.6349, 0.5681, 0.6267], ["Sr", 0.1174, 0.5238, 0.8467], ["Sr", 0.6522, 0.0455, 0.5777], ["O", 0.6118, 0.5883, 0.4168], ["O", 0.7939, 0.3686, 0.83], ["O", 0.0998, 0.933, 0.9869], ["Sr", 0.8465, 0.3101, 0.6548], ["O", 0.5084, 0.8668, 0.8622], ["O", 0.825, 0.1446, 0.5375], ["O", 0.2432, 0.0135, 0.2621], ["O", 0.9814, 0.4571, 0.9846], ["O", 0.874, 0.7694, 0.0639], ["Sr", 0.6488, 0.6106, 0.9917], ["In", 0.2459, 0.0922, 0.4], ["In", 0.7879, 0.7208, 0.1942], ["Sr", 0.6123, 0.0315, 0.8571], ["O", 0.317, 0.0197, 0.5232], ["O", 0.0156, 0.6475, 0.7223], ["O", 0.6837, 0.624, 0.8118], ["O", 0.5689, 0.9266, 0.4629], ["O", 0.3297, 0.8163, 0.1238], ["O", 0.4587, 0.6413, 0.0045], ["Sr", 0.3252, 0.3231, 0.2352], ["In", 0.0072, 0.8606, 0.0971], ["O", 0.1304, 0.2885, 0.8891], ["O", 0.4703, 0.2036, 0.195], ["In", 0.7561, 0.2029, 0.395], ["Sr", 0.2701, 0.655, 0.0508], ["Sr", 0.1559, 0.9203, 0.5783], ["Sr", 0.2437, 0.8231, 0.2905], ["Sr", 0.5051, 0.8282, 0.0566], ["Sr", 0.5899, 0.3503, 0.184], ["O", 0.2426, 0.4964, 0.5661], ["O", 0.8019, 0.4728, 0.5877]]}, "structure_after_r2scan": {"lattice_angstrom": [[12.922, -0.241, -0.274], [-0.241, 12.595, -0.042], [-0.274, -0.042, 12.579]], "sites_fractional": [["O", 0.7591, 0.9454, 0.7071], ["In", 0.9841, 0.7692, 0.3886], ["Sr", 0.4034, 0.7174, 0.801], ["Sr", 0.5052, 0.6143, 0.2443], ["In", 0.2335, 0.3444, 0.5093], ["Sr", 0.0675, 0.5336, 0.5921], ["O", 0.3061, 0.5565, 0.8543], ["O", 0.4639, 0.432, 0.2741], ["O", 0.8418, 0.5563, 0.2147], ["O", 0.6497, 0.1675, 0.9927], ["O", 0.7422, 0.7081, 0.5673], ["O", 0.2736, 0.2786, 0.6555], ["Sr", 0.4158, 0.5708, 0.4792], ["Sr", 0.1186, 0.8102, 0.8714], ["O", 0.3069, 0.2413, 0.4138], ["Sr", 0.6463, 0.7863, 0.7134], ["In", 0.9284, 0.3126, 0.8921], ["Sr", 0.6156, 0.3053, 0.861], ["In", 0.4283, 0.4755, 0.9573], ["Sr", 0.5901, 0.3887, 0.421], ["O", 0.5885, 0.1935, 0.4541], ["O", 0.9942, 0.4199, 0.7313], ["O", 0.7162, 0.0467, 0.3306], ["O", 0.1228, 0.6601, 0.9954], ["O", 0.9309, 0.182, 0.7812], ["In", 0.5117, 0.1043, 0.0448], ["Sr", 0.3615, 0.4462, 0.7076], ["O", 0.0669, 0.7709, 0.2509], ["O", 0.4906, 0.4141, 0.5811], ["Sr", 0.0472, 0.0968, 0.9184], ["O", 0.9145, 0.9817, 0.1867], ["O", 0.9411, 0.2224, 0.0367], ["Sr", 0.2797, 0.01, 0.0999], ["Sr", 0.118, 0.3528, 0.0669], ["O", 0.3054, 0.4244, 0.0569], ["Sr", 0.3002, 0.2485, 0.9369], ["O", 0.557, 0.1192, 0.7227], ["Sr", 0.8731, 0.5472, 0.8219], ["Sr", 0.8695, 0.3595, 0.1753], ["O", 0.5781, 0.9867, 0.1331], ["O", 0.5848, 0.4377, 0.0035], ["Sr", 0.4038, 0.84, 0.5206], ["O", 0.0603, 0.973, 0.7675], ["Sr", 0.5222, 0.0456, 0.3176], ["Sr", 0.0406, 0.1292, 0.1781], ["O", 0.8297, 0.7873, 0.3361], ["O", 0.6401, 0.717, 0.1497], ["O", 0.0904, 0.1124, 0.3784], ["O", 0.4786, 0.6899, 0.6307], ["Sr", 0.0927, 0.2611, 0.7033], ["Sr", 0.898, 0.0082, 0.3787], ["O", 0.3805, 0.0733, 0.9488], ["O", 0.0578, 0.3478, 0.2447], ["O", 0.9948, 0.8874, 0.5086], ["Sr", 0.0013, 0.6017, 0.1178], ["Sr", 0.755, 0.0717, 0.1491], ["Sr", 0.9058, 0.7612, 0.6327], ["Sr", 0.656, 0.7823, 0.4182], ["Sr", 0.4039, 0.9972, 0.7783], ["Sr", 0.9128, 0.0349, 0.6658], ["O", 0.7163, 0.3239, 0.2823], ["O", 0.0684, 0.3371, 0.5175], ["Sr", 0.4487, 0.2188, 0.587], ["O", 0.8926, 0.1962, 0.2981], ["O", 0.4338, 0.3482, 0.8511], ["O", 0.2005, 0.1839, 0.0957], ["O", 0.2772, 0.8445, 0.758], ["Sr", 0.7992, 0.5643, 0.4143], ["O", 0.3882, 0.7189, 0.3644], ["O", 0.9685, 0.6423, 0.4844], ["In", 0.0211, 0.2633, 0.3796], ["Sr", 0.6403, 0.5514, 0.6261], ["Sr", 0.1184, 0.5231, 0.8598], ["Sr", 0.6572, 0.0527, 0.57], ["O", 0.6048, 0.5917, 0.4039], ["O", 0.7882, 0.3684, 0.8239], ["O", 0.0991, 0.9471, 0.0368], ["Sr", 0.8414, 0.3155, 0.6442], ["O", 0.5371, 0.8795, 0.8496], ["O", 0.8331, 0.1492, 0.5263], ["O", 0.311, 0.9941, 0.3001], ["O", 0.9693, 0.4582, 0.9844], ["O", 0.8896, 0.7466, 0.0674], ["Sr", 0.6575, 0.6077, 0.9818], ["In", 0.246, 0.0828, 0.4153], ["In", 0.7923, 0.7113, 0.1921], ["Sr", 0.6676, 0.028, 0.846], ["O", 0.3014, 0.0117, 0.554], ["O", 0.0248, 0.664, 0.7486], ["O", 0.7073, 0.6292, 0.8031], ["O", 0.5536, 0.9224, 0.479], ["O", 0.3387, 0.8163, 0.1044], ["O", 0.4729, 0.6396, 0.9873], ["Sr", 0.3255, 0.3037, 0.2274], ["In", 0.9958, 0.863, 0.1247], ["O", 0.1218, 0.2859, 0.8865], ["O", 0.4551, 0.1883, 0.1688], ["In", 0.7458, 0.2019, 0.3887], ["Sr", 0.2925, 0.6382, 0.0465], ["Sr", 0.1587, 0.914, 0.6286], ["Sr", 0.2627, 0.8108, 0.2686], ["Sr", 0.5139, 0.8286, 0.0456], ["Sr", 0.5755, 0.3384, 0.1591], ["O", 0.2491, 0.5022, 0.5461], ["O", 0.752, 0.4327, 0.5364]]}, "run_times": ["r²SCAN and HSE06 on the channel's crystal in our DFT code (8 atoms): 8 s on 16 vCPUs (Intel Xeon).", "melt and quench of the insulator on the channel with PET-MAD, 10 runs (285 atoms): 928 to 1,990 s each on 16 vCPUs (AMD EPYC).", "r²SCAN relaxation of the stack in our DFT code, 10 runs (381 atoms): 264 to 814 s each on 16 vCPUs (AMD EPYC, Intel Xeon).", "melt, quench and vibrations of the glass with PET-MAD, on its energy's gradient, 6 runs (105 atoms): 3,597 to 3,762 s each on 4 vCPUs (AMD EPYC).", "r²SCAN relaxation of the glass in our DFT code, 6 runs (105 atoms): 174 to 749 s each on 16 vCPUs (AMD EPYC, Intel Xeon).", "levels of the glass in our DFT code, once with HSE06 and twice with dielectric-dependent PBE0, 6 runs (105 atoms): 335 to 688 s each on 16 vCPUs (AMD EPYC, Intel Xeon)."]}